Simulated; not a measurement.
{"formula": "TiV2Mo5", "space_group": "I4/mmm", "property": "electric field gradients and quadrupole couplings", "method": {"name": "r²SCAN", "program": "dft", "known_error": "In our tests on 74 crystals, 83 quadrupole couplings of various elements lay typically 10% from the measured ones, and within 25% four times in five, though small ones can be far off."}, "notes": ["The gradients are for atoms at rest. Vzz is the tensor's principal value of largest size. A coupling is the size of eQVzz/h, for the isotope's tabulated quadrupole moment Q (Stone, IAEA, INDC(NDS)-0833, 2021). A site's number counts its element's sites in the structure's order."], "caution": "Some of these results are doubtful; see the notes after them.", "structure": {"cell": {"a": 6.203, "c": 6.207}, "sites": [["Ti", "2a", 0, 0, 0], ["V", "4c", 0, 0.5, 0], ["Mo", "2b", 0, 0, 0.5], ["Mo", "8f", 0.25, 0.25, 0.25]], "relaxed_in": "r²SCAN", "starting_structure": "a calculated one from the Alexandria database"}, "values": {"sites": {"Ti": {"Vzz_1e21_V_per_m2": 0.23, "asymmetry": 0.0, "isotope": "49Ti", "quadrupole_coupling_size_MHz": 1.35, "highest_NQR_line_MHz": 0.288}, "V": {"Vzz_1e21_V_per_m2": -0.12, "asymmetry": 0.85, "Vzz_axis": "at right angles to c", "isotope": "51V", "quadrupole_coupling_size_MHz": 0.152, "highest_NQR_line_MHz": 0.03}, "Mo1": {"Vzz_1e21_V_per_m2": -0.21, "asymmetry": 0.0, "isotope": "95Mo", "quadrupole_coupling_size_MHz": 0.113, "highest_NQR_line_MHz": 0.034}, "Mo2": {"Vzz_1e21_V_per_m2": 2.85, "asymmetry": 0.26, "isotope": "95Mo", "quadrupole_coupling_size_MHz": 1.52, "highest_NQR_line_MHz": 0.449}}}, "ground_state": {"method": "r²SCAN", "program": "dft", "energy_above_hull_meV_per_atom": 45, "magnetic_order": "none"}, "notes_on_the_results": {"notes": ["At V, a coarser mesh of k-points changes the gradient by 21%.", "By Löwdin's projections, V's d orbitals hold 3.88 electrons, and dxy + dx²−y² − (dxz + dyz)/2 − dz² is +0.02, with z along the axis of Vzz. These counts move charge from anions to cations, so they compare only between sites with like neighbours, and to about 0.03 electron. A positive imbalance makes Vzz more positive, but uneven p orbitals, which aren't counted, often outweigh it.", "At Ti, Mo1 and Mo2, a coarser mesh of k-points may change the gradient by up to a quarter, or by 0.04 × 10²¹ V/m² where it is small.", "Where the asymmetry is near 1, Vzz's sign and axis say little."]}, "run_times": {"this_property": ["r²SCAN single point with electric field gradients (8 atoms, 15×15×15 k-mesh): 10 s on 16 vCPUs (AMD EPYC).", "r²SCAN single point with electric field gradients (8 atoms, 1,536 k-points): 23 s on 4 vCPUs (AMD EPYC).", "r²SCAN single point (8 atoms, 9×9×9 k-mesh): 16 s on 4 vCPUs (AMD EPYC).", "Together these used 5.3 vCPU-minutes."]}}